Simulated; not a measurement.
{"formula": "Ba3Sc4O9", "space_group": "R-3m", "property": "band gap under pressure", "method": {"name": "r²SCAN, from cells of slightly less and more volume with the shape and atoms relaxed, at 0 K", "program": "dft", "known_error": "In our tests of r²SCAN on nine mostly stiff crystals without moments, the gap's dE/d ln V was on average 1.0 eV from the measured one and its dE/dP 7 meV per GPa, though a soft crystal's error per GPa can be many times that."}, "notes": ["The remaining notes are on the crystal's structure and ground state.", "The gap in r²SCAN is typically 20 to 30% too narrow, by our tests."], "caution": "Some of these results are doubtful; see the notes after them.", "values": {"gap_slope_with_pressure_meV_per_GPa": 23.8, "gap_slope_with_log_volume_eV": -3.12, "least_direct_gap_slope_with_log_volume_eV": null, "hydrostatic_bulk_modulus_GPa": 131}, "structure": {"cell": {"a": 5.789, "c": 23.818}, "sites": [["Ba", "3a", 0, 0, 0], ["Ba", "6c", 0, 0, 0.4211], ["Sc", "6c", 0, 0, 0.1578], ["Sc", "6c", 0, 0, 0.2821], ["O", "9e", 0.5, 0, 0], ["O", "18h", 0.1614, 0.8386, 0.7769]], "relaxed_in": "r²SCAN", "starting_structure": "a calculated one, made by putting other elements into a structure from the Materials Project or the Crystallography Open Database and relaxing it with the learned potential PET-OMat"}, "ground_state": {"method": "r²SCAN", "program": "dft", "energy_above_hull_meV_per_atom": 0, "band_gap_eV": 3.97, "magnetic_order": "none"}, "notes_on_the_results": {"notes": ["With 2% less and more volume (steps of 0.02 in ln V), and the shape and atoms relaxed, the pressure changes by +2.74 and −2.51 GPa, which is a bulk modulus of 131 GPa. Each 1% of volume changes a by 0.34% and c by 0.32%.", "The r²SCAN gap changes by +64 meV when squeezed and by −61 meV when stretched, so dE/d ln V is −3.12 eV and dE/dP is 23.8 meV per GPa.", "The least direct gap changes by +45 meV when squeezed and by −61 meV when stretched. Those make no single slope. The squeezed side alone gives a dE/d ln V of −2.26 eV and the stretched side −3.04, and neither counts as a result."]}, "run_times": {"this_property": ["r²SCAN relaxation in a fixed cell, 5 runs (16 atoms, 196 k-points): from 8 s (3 steps) to 38 s (5 steps) on 16 vCPUs (AMD EPYC), summing to 95 s.", "r²SCAN single point with band energies, 3 runs (16 atoms, 49 k-points, bands at 28 k-points): 6 to 11 s each on 4 vCPUs, summing to 27 s.", "Together these used 27 vCPU-minutes."]}}